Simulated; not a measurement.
{"formula": "AgHgSI", "space_group": "Pmma", "property": "barrier to an ion's migration", "of": {"ion": "Ag", "charge": 1, "mechanism": "vacancy", "path": "the easiest"}, "method": {"name": "r²SCAN+rVV10 in a supercell, on paths from nudged elastic bands in the learned potential PET-MAD", "program": "The DFT code, with UPET 0.3.1 and ASE 3.30 for the paths", "known_error": "For vacancies of singly charged cations in eleven crystals in our tests, plain r²SCAN missed measured barriers by 0.1 eV on average, and at worst by 0.3 eV."}, "notes": ["The barrier is the least energy, above the lowest form of one isolated vacancy, at which the hops that were found join into an endless path. The energy to make the vacancy, its binding to other defects, and zero-point motion are left out.", "The supercell has 64 atoms and repeats every 13.5 Å, with the crystal's lattice held. The vacancy is made by removing Ag⁺, against a uniform background charge, so no polaron goes with it.", "The potential's own figures, the hops' lengths and the size corrections come from structures that the learned potential PET-MAD relaxed and DFT didn't. The potential was trained on r²SCAN, and has no notion of charge.", "Each energy has its own size correction, for the strain between the defect and its periodic copies, which the potential finds in a cell of 320 atoms.", "The search follows a limited number of forms and hops, and can miss a lower path.", "Fixed settings of the search for hops, unless a run says otherwise: BFGS relaxes the defect's forms to 0.015 eV/Å or for 150 steps, whichever comes first. Each hop is first relaxed halfway along, in up to 5 of the roomiest ways past the atoms in between. Only hops that may bear on a barrier, and a few more, get a band, by one of those ways. Another way gets one only if its middle lies below that band's top, so a lower way can be missed. A band starts with 5 to 9 images between its ends, and has springs of 1 eV/Å² and the improved tangent. FIRE moves it to 0.3 eV/Å or for 25 steps, and then, with its top image climbing and looser limits for the others, to 0.04 eV/Å or for 80 steps. A band that passes a resting place is split there. A top image that hasn't settled is then moved on its own, by BFGS. A hop is given up if its ends relax to other places, if over 0.12 eV/Å is left on its top image, or if an atom jumps over 2.2 Å between images. In a larger cell BFGS relaxes each form and saddle to 0.01 eV/Å or for 110 steps, with a saddle kept from moving along its unstable mode, or along its band if none is found. It counts as lost there if its fastest atom's distance to one of its 4 nearest neighbours changes by over 0.3 Å. Any band still running 120 minutes into the search is stopped, and so is any relaxation at 180 minutes.", "Fixed settings of the denser bands in PET-MAD: up to 12 hops that still have no saddle, and may decide the easiest path or the barrier that was asked for, get such bands from two starts, and keep the lower. Those have 7 to 35 images between their ends, whatever number the run has set, and springs of 5 eV/Å². FIRE moves them whole for up to 250 steps, and only then do their top images climb, by BFGS. They are given up 220 minutes into the search, and in this potential the search's other two limits on time are 180 minutes longer than usual.", "Fixed settings of DFT's correction of a hop: it takes up to 10 quasi-Newton steps, which start from the potential's force constants and move no atom over 0.2 Å. They end once the next is predicted to change the energy by under 0.02 eV, or 0.06 after the last that is allowed, and that change is added. A saddle whose first forces reach 0.15 eV/Å (rms) is also tested by a step off it, if any step is left.", "The values leave out spin–orbit coupling.", "The remaining notes are on the crystal's structure and ground state.", "r²SCAN+rVV10 puts Cu's and Ag's filled d levels too high, so such a compound's gap is typically 0.6 to 1.1 eV too narrow, and can close."], "caution": "Some of these results are doubtful; see the notes after them.", "structure": {"cell": {"a": 9.77, "b": 4.659, "c": 10.083}, "sites": [["Ag", "4i", 0.0841, 0, 0.2859], ["Hg", "2b", 0, 0.5, 0], ["Hg", "2f", 0.25, 0.5, 0.7357], ["S", "4j", 0.006, 0.5, 0.7617], ["I", "2e", 0.25, 0, 0.0219], ["I", "2e", 0.25, 0, 0.5149]], "relaxed_in": "r²SCAN+rVV10", "starting_structure": "a measured one from the Crystallography Open Database"}, "values": {"barrier_eV": 0.25, "path_crosses_the_crystal": "along a", "hops_calculated_in_DFT": [{"between": "the split vacancy and the plain vacancy", "atoms_move_by_Å": [3.24, 1.04], "saddle_above_the_lowest_form_eV": 0.19}, {"between": "the split vacancy and the split vacancy", "atoms_move_by_Å": [3.24, 1.04, 1.04], "saddle_above_the_lowest_form_eV": 0.2}, {"between": "the plain vacancy and the plain vacancy", "length_Å": 3.24, "direction": "along a", "saddle_above_the_lowest_form_eV": 0.2}, {"between": "the plain vacancy and the plain vacancy", "length_Å": 4.62, "direction": "in the ac plane", "saddle_above_the_lowest_form_eV": 0.25}, {"between": "the split vacancy and the plain vacancy", "atoms_move_in_step": false, "atoms_move_by_Å": [4.62, 1.04], "saddle_above_the_lowest_form_eV": 0.25}, {"between": "the split vacancy and the split vacancy", "atoms_move_by_Å": [4.62, 1.04, 1.04], "saddle_above_the_lowest_form_eV": 0.25}], "energy_above_the_lowest_form_eV": {"the split vacancy": 0.0, "the plain vacancy": 0.02}, "neighbours_of_the_moving_ion": {"at_the_limiting_saddle": "2 I at 2.68 Å and 4 S at 3.17 to 3.57 Å", "nearest_other_atom_there": "Hg at 3.99 Å", "nearest_I_there_had_they_not_moved": "2.46 Å", "nearest_I_when_it_is_on_its_lattice_site": "2 at 2.82 to 3.12 Å"}, "size_correction_in_the_barrier_eV": -0.02, "by_the_learned_potential_alone": {"barrier_eV": 0.27, "energies_along_the_limiting_hop_without_size_correction_eV": [0.04, 0.06, 0.08, 0.14, 0.24, 0.28, 0.25, 0.15, 0.07, 0.05, 0.03], "limiting_hop_bows_by_Å": 0.3}}, "ground_state": {"method": "r²SCAN+rVV10", "program": "dft", "energy_above_hull_meV_per_atom": 0, "magnetic_order": "none"}, "notes_on_the_results": {"notes": ["As the potential relaxes it, without DFT, the vacancy is split, with one Ag between two empty sites that lie 6.52 Å apart (that Ag has 2 S at 2.56 Å and 2 I at 2.85 to 2.97 Å). It is 0.01 eV higher on a single site.", "For the lowest vacancy, the other form and 1 of the other saddles, DFT's energy is that of a structure which the potential relaxed and DFT didn't, since DFT's forces on it were already small.", "On the potential's vacancy and saddle, r²SCAN+rVV10 found forces of 0.04 eV/Å (rms). Relaxing the saddle in r²SCAN+rVV10 moved atoms by up to 0.05 Å. That took 1 step for the saddle.", "Of 40 candidate hops, the potential has a finished band for 32. With no correction for the cell's size, it has the limiting hop's top at 0.28 eV. The lowest hops that this calculation left to the potential are one from the split vacancy to the plain vacancy, of 1.04 Å, with its top at 0.07 eV; one from the split vacancy to the plain vacancy, in which 2 atoms move, but not in step, by 5.68 and 1.04 Å, at 0.48 eV; one from the split vacancy to the split vacancy, in which 3 atoms move together, by 5.68, 1.04 and 1.04 Å, at 0.49 eV. Those with no finished band include one from the split vacancy to the plain vacancy, in which 2 atoms move, by 7.56 and 1.04 Å, whose roughly relaxed middle lies at 0.84 eV.", "Joining hops into one network in all three directions takes 0.88 eV, by a calculation that rests partly on structures which only the potential PET-OMat relaxed.", "To the potential this lattice is squeezed, with a mean pressure of 1.1 GPa, which can shift its own values.", "In the supercell the potential has 0.28 eV for the saddle that limits its own easiest path, and on the same structures, with no atom moved, a second potential, PET-OMat, has 0.24 eV."]}, "run_times": {"this_property": ["The learned potential PET-MAD, relaxations and nudged elastic bands for a vacancy's hops, then single points of the smaller cell in PET-OMat (63 atoms, at least 32 paths, minima and saddles relaxed again with 319 atoms): 69 min on 16 vCPUs (AMD EPYC).", "The learned potential PET-MAD, finite-difference Hessian to precondition DFT's steps, 8 runs (63 atoms): 45 to 63 s each on 4 vCPUs (AMD EPYC), summing to 7.2 min.", "r²SCAN+rVV10 single point, 13 runs (63 atoms, 1 k-point, charged cell): 43 to 52 s each on 4 vCPUs (AMD EPYC), summing to 11 min.", "Together these used 19 vCPU-hours."]}}